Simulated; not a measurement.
{"formula": "CoV2F9", "space_group": "C2", "property": "band gap", "method": {"name": "HSE06, without phonons or spin–orbit coupling", "program": "dft", "known_error": "In our tests HSE06 and r²SCAN disagreed on which magnets are half-metals, as on Co₂MnSi and Co₂FeSi, and we have no test of one spin's gap against measurement."}, "notes": ["Those differ slightly, which adds to the error of any difference between the runs, and can by itself fail a check.", "HSE06 exaggerates a metal's splitting of the spins, and can make a half-metal of one that really has no such gap, or no moments.", "The calculation keeps the crystal's symmetry, so it could miss a gap that needs orbitals or charges to order, or atoms to pair.", "The remaining notes are on the crystal's structure and ground state.", "r²SCAN+U can choose the wrong magnetic order, or give one to a crystal that really has none.", "With a U, an order of the d orbitals can distort a crystal far more than it really does."], "caution": "The crystal's structure or ground state is in some doubt; see the notes after the results.", "structure": {"cell": {"a": 9.477, "b": 5.459, "c": 6.663, "beta": 90.05}, "sites": [["Co", "2a", 0, 0, 0], ["V", "4c", 0.1674, 0.4992, 0.3323], ["F", "2b", 0, 0.4885, 0.5], ["F", "4c", 0.0861, 0.7514, 0.1812], ["F", "4c", 0.0875, 0.2686, 0.1719], ["F", "4c", 0.1715, 0.0106, 0.8223], ["F", "4c", 0.2456, 0.7337, 0.5082]], "relaxed_in": "r²SCAN+U (U = 2.3 eV on Co and 1 eV on V)", "starting_structure": "a calculated one, made by putting other elements into a structure from the Materials Project or the Crystallography Open Database and relaxing it with the learned potential PET-OMat"}, "values": {"band_gap_eV": 0.0, "gap_of_one_spin_eV": 3.77, "sizes_of_the_largest_moments_within_atomic_spheres_μB": {"Co": 2.64, "V": 1.16}}, "ground_state": {"method": "r²SCAN+U", "program": "dft", "energy_above_hull_meV_per_atom": 31, "band_gap_eV": 0.0, "magnetic_order": "ferromagnetic"}, "notes_on_the_results": {"notes": ["The bands touch, cross or nearly do, so any gap is under 0.05 eV.", "The band edges aren't followed once the gap has closed, so how far the bands overlap or have crossed is unknown.", "It is a half-metal in HSE06: the minority spin has a gap of 3.77 eV, with the Fermi level about 1.2 eV above the gap's lower edge.", "In r²SCAN+U it is a half-metal too.", "The remaining notes are on the crystal's structure and ground state.", "The crystal's relaxation began in space group P-3m1 with 12 atoms in the primitive cell, and didn't keep that symmetry.", "The ground state's Fermi level lies about 0.3 eV below a gap of about 0.7 eV, with 1 hole between them for every 12 atoms.", "The crystal comes out as a metal with its U, which suits insulators: a U favours moments, and an order of charges or orbitals that would open a gap can be missed."]}, "run_times": {"this_property": ["HSE06 single point with band energies (12 atoms, 90 k-points, bands at 8 k-points, spin-polarised): 2.1 min on 16 vCPUs (AMD EPYC).", "PBEsol+U single point, 2 runs (12 atoms, 18 k-points, spin-polarised): 9 to 30 s each on 4 vCPUs (AMD EPYC).", "PBEsol+U search for the lowest filling of the orbitals (12 atoms, 18 k-points, spin-polarised, light settings): 1.8 min on 4 vCPUs (AMD EPYC).", "HSE06 single point with band energies (12 atoms, 90 k-points, bands at 8 k-points, spin-polarised): 9.4 min on 16 vCPUs (AMD EPYC).", "Together these used 3.2 vCPU-hours."]}}